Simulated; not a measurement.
{"subject": "Diffusion of one Fe adatom on Ir(110)", "series": ["Adatoms on Ir(110), in which the adatom changes", "Fe adatoms on metals' fcc (110) faces, in which the substrate's metal changes"], "substrate": "The cell has Ir₈₄ and one adatom, in 10.83 × 11.49 Å at 90°, and is 23.6 Å high. It was cut from the fcc crystal (a = 3.830 Å in PBEsol), with close-packed rows along x, and its lowest 36 atoms are held. The clean slab was relaxed in each semilocal method, also from one random shake, which found nothing lower by over 0.02 eV. No other reconstruction was tried, whatever the real face does.", "method": {"PBEsol": "Plane-wave PAW in the DFT code, with a cutoff of 420 eV (the middle of a smooth one), 3 × 3 k-points centred on Γ, Gaussian smearing of 0.15 eV extrapolated to zero, and a dipole correction. Spin is collinear, with a free moment. Each site and saddle is converged to 0.03 eV/Å on DFT's own forces, and each saddle's DFT curvature along its path is negative or nearly zero, unless a doubt says otherwise. Forces had an SCF tolerance of 1e-6 eV an atom, which is looser than the default. Each energy had the default, and the program's search for lower electronic states. In a magnetic slab that search keeps the order of the slab's moments.", "r²SCAN+rVV10": "Converged in the same way at its own lattice constant (+0.1%), with a cutoff of 570 eV. Its points began at PBEsol's, and it had no search of its own for other sites or paths.", "RPBE": "Converged in the same way at its own lattice constant (+1.5%), with a cutoff of 420 eV. Its points began at PBEsol's, and it had no search of its own for other sites or paths.", "search": "The learned potential PET-OMat-S v1.0.0, corrected to this case's 30 PBEsol points, proposed the structures. From 9 unlike places it found 1 site and traced 2 paths between sites, and 2 exchanges with one surface atom, of which DFT followed the lowest if it came within about 0.6 eV of the hops. Every energy here is DFT's, but which sites a saddle joins, and the stability of each point in other directions, rest on that corrected potential.", "left_out": "The energies have no zero-point or thermal part, and no spin–orbit coupling. The cell is neutral, and the surface has no defects but those named."}, "known_errors": ["Against 87 measured barriers on flat faces, mostly of metals, r²SCAN+rVV10's median error is 26% (0.08 eV), more often too high than too low, which misses our mark of 20%. Between cases that share an adatom or a substrate and differ by over 0.1 eV, it has the right order in 169 of 186 pairs, with a mean error of 47% of the mean difference. The measurements have errors too, and those of different laboratories sometimes differ severalfold. On the 67 that all three have, the median errors are 25% in r²SCAN+rVV10, 26% in PBEsol and 19% in RPBE.", "Against 26 measured adsorption energies of metal atoms, nearly all on metals, r²SCAN+rVV10's median error is 26% (0.53 eV; always guessing the measured median gives 15%), and it binds too strongly in 21. That misses our mark of 10%.", "A harder search from other starts, begun on another potential, was made for 24 random cases of this sort. It changed none of 31 barriers by over 0.03 eV, and 2 more had a value in only one of the searches. Rearranged structures are only met by chance, and it met one over 0.1 eV below the usual search's lowest in 1 of those cases. In one its lowest site was 1.6 eV (20%) higher.", "In 15 random cases on flat metals, two more layers with a finer k-mesh and more vacuum changed barriers by a mean of 0.01 eV (2% of their mean size) and at most 0.03 eV, and adsorption energies by a mean of 0.04 eV (1% or less of their mean size) and at most 0.14 eV. In 1 case the larger cell gave no barrier. In one more the two cells' lowest sites were unlike structures, 2.8 eV apart.", "In 11 random cases on flat metals, a wider cell changed barriers by a mean of 0.01 eV (3% of their mean size) and at most 0.07 eV, and adsorption energies by a mean of 0.04 eV (1% of their mean size) and at most 0.11 eV. In one more the two cells' lowest sites were unlike structures, 1.1 eV apart."], "meanings": "An adsorption energy is from the clean slab and the free atom, and is negative where the atom binds. A barrier for hopping is the highest saddle on the lowest route that was found from the adatom's lowest site to a copy of it, less that site's energy. A structure counts as rearranged, and not as a site, if an atom of the slab has left its place, or if the adatom lies over 2 Å below where it would touch the slab from above (by covalent radii). In an exchange the adatom takes a surface atom's place, and that atom becomes the adatom. Its barrier also counts from the lowest site.", "doubts": ["Some of these results are doubtful; see the notes after them."], "energies_eV": {"barrier for hopping, in the easiest direction": {"PBEsol": 0.68, "r²SCAN+rVV10": 0.706, "RPBE": 0.613}, "barrier for hopping, in any other direction": {"PBEsol": 1.495, "r²SCAN+rVV10": 1.514, "RPBE": 1.259}, "barrier for exchange with a surface atom": {"PBEsol": 1.225, "r²SCAN+rVV10": 1.167, "RPBE": 1.062}, "adsorption energy": {"PBEsol": -5.849, "r²SCAN+rVV10": -5.444, "RPBE": -4.596}}, "agreement_between_methods": ["The barrier for hopping spans 0.093 eV among these 3 methods, or 14% of their mean size.", "The adsorption energy spans 1.253 eV among these 3 methods, or 24% of their mean size.", "Of the easiest hop and exchange, the easiest hop is lower in PBEsol, r²SCAN+rVV10 and RPBE.", "They agree on the sign of each energy that more than one of them gives."], "rates_per_second": {"about": "At 25, 100, 250 and 400 °C, for crossing one copy of that saddle from the site that its barrier counts from, by transition-state theory with no tunnelling or recrossing. Every method takes PBEsol's prefactors, which treat the adatom alone, on a held slab, as a quantum harmonic oscillator. The prefactors haven't been checked against measurements, and an error of 0.1 eV in a barrier changes a rate 49-fold at 25 °C and 5.6-fold at 400 °C.", "hopping, in the easiest direction": {"prefactor": "2.9e12, 2.8e12, 2.8e12, 2.8e12 (from vibrations of 3.3, 5.0 and 7.3 THz at the site, and 6.0 and 7.1 THz across the saddle)", "PBEsol": "9.1e0, 1.9e3, 8.0e5, 2.3e7", "r²SCAN+rVV10": "3.3e0, 8.3e2, 4.5e5, 1.5e7", "RPBE": "1.2e2, 1.5e4, 3.5e6, 7.3e7", "fastest_over_slowest": "37, 18, 7.9, 5"}, "hopping, in any other direction": {"prefactor": "3.1e12, 3.1e12, 3.1e12, 3.1e12 (from vibrations of 3.3, 5.0 and 7.3 THz at the site, and 5.3 and 7.4 THz across the saddle)", "PBEsol": "1.7e-13, 2.0e-8, 1.2e-2, 2.0e1", "r²SCAN+rVV10": "7.9e-14, 1.1e-8, 8.0e-3, 1.4e1", "RPBE": "1.6e-9, 3.1e-5, 2.3e0, 1.2e3", "fastest_over_slowest": "2.0e4, 2.8e3, 2.9e2, 81"}, "exchange with a surface atom": {"prefactor": "2.9e12, 2.8e12, 2.8e12, 2.8e12 (assumed to be that for hopping in the easiest direction, so these rates may be tenfold off or more)", "PBEsol": "5.6e-9, 8.1e-5, 4.5e0, 1.9e3", "r²SCAN+rVV10": "5.4e-8, 4.9e-4, 1.6e1, 5.2e3", "RPBE": "3.2e-6, 1.3e-2, 1.7e2, 3.2e4", "fastest_over_slowest": "5.7e2, 1.6e2, 37, 17"}}, "routes_in_PBEsol": {"barrier for hopping, in the easiest direction": "The route runs along the close-packed rows. On the corrected potential the route has 1 move, of 2.7 Å, and advances by (-2.7, 0.0) Å.", "barrier for hopping, in any other direction": "The route runs across the close-packed rows. On the corrected potential the route has 1 move, of 3.8 Å, and advances by (0.0, 3.8) Å.", "barrier for exchange with a surface atom": "On the corrected potential the Ir atom that is pushed out ends 4.8 Å from where the adatom was, across the close-packed rows."}, "sites_and_saddles_in_PBEsol": {"lowest site": {"place": "a hollow of the trough", "nearest_neighbours_A": "1 Ir at 2.43, 4 Ir at 2.58", "height_over_the_clean_slab's_outermost_atom_A": 1.17, "most_displaced_atom_of_the_slab": "Ir, by 0.08 Å", "adatom's_Bader_charge_e": 0.56, "adatom's_Hirshfeld_moment_muB": 3.13, "cell's_moment_muB": 3.42, "change_in_the_work_function_eV": -0.17, "atoms_around_the_adatom_A": "Fe 0.00 0.00 0.00; Ir 0.00 0.00 -2.43; Ir -1.35 -1.88 -1.14; Ir 1.35 -1.88 -1.14; Ir -1.35 1.88 -1.14; Ir 1.35 1.88 -1.14; Ir -2.73 0.00 -2.37; Ir 2.73 0.00 -2.37"}, "saddle of the hop in the easiest direction": {"energy_over_the_lowest_site_eV": 0.68, "place": "a long bridge, in the trough", "nearest_neighbours_A": "2 Ir at 2.35, 2 Ir at 2.68", "height_over_the_clean_slab's_outermost_atom_A": 1.18, "most_displaced_atom_of_the_slab": "Ir, by 0.12 Å", "adatom's_Bader_charge_e": 0.59, "adatom's_Hirshfeld_moment_muB": 3.3, "cell's_moment_muB": 3.7, "change_in_the_work_function_eV": -0.23, "adatom's_rough_share_of_the_motion_along_the_path": 0.98, "atoms_around_the_adatom_A": "Fe 0.00 0.00 0.00; Ir 0.00 -2.03 -1.18; Ir 0.00 2.03 -1.18; Ir 1.35 0.00 -2.32; Ir -1.36 0.00 -2.32; Ir 2.72 1.94 -1.16; Ir 2.72 -1.94 -1.16; Ir -2.72 1.94 -1.16; Ir -2.72 -1.94 -1.16"}, "saddle of the hop in another direction": {"energy_over_the_lowest_site_eV": 1.495, "place": "a short bridge, on a row", "nearest_neighbours_A": "2 Ir at 2.29", "height_over_the_clean_slab's_outermost_atom_A": 1.84, "most_displaced_atom_of_the_slab": "Ir, by 0.10 Å", "adatom's_Bader_charge_e": 0.47, "adatom's_Hirshfeld_moment_muB": 3.3, "cell's_moment_muB": 3.8, "change_in_the_work_function_eV": -0.45, "adatom's_rough_share_of_the_motion_along_the_path": 0.99, "atoms_around_the_adatom_A": "Fe 0.00 0.00 0.00; Ir 1.44 0.00 -1.78; Ir -1.44 0.00 -1.78; Ir 0.00 -1.90 -3.01; Ir 0.00 1.90 -3.01; Ir -1.35 -3.83 -1.83; Ir 1.35 -3.83 -1.83; Ir -1.35 3.84 -1.83; Ir 1.35 3.84 -1.83; Ir -4.07 0.00 -1.84; Ir 4.07 0.00 -1.84; Ir -2.71 -1.92 -3.01; Ir 2.71 -1.92 -3.01; Ir -2.71 1.92 -3.01; Ir 2.71 1.92 -3.01"}, "saddle of the exchange": {"energy_over_the_lowest_site_eV": 1.225, "nearest_neighbours_A": "1 Ir at 2.34, 1 Ir at 2.40, 1 Ir at 2.54, 1 Ir at 2.73, 1 Ir at 2.81", "height_over_the_clean_slab's_outermost_atom_A": 0.63, "most_displaced_atom_of_the_slab": "Ir, by 1.51 Å, with its neighbours 1 Fe at 2.34, 1 Ir at 2.47, 1 Ir at 2.62, 1 Ir at 2.72, 1 Ir at 2.73 Å", "adatom's_Bader_charge_e": 0.61, "adatom's_Hirshfeld_moment_muB": 3.0, "cell's_moment_muB": 3.37, "change_in_the_work_function_eV": -0.06, "adatom's_rough_share_of_the_motion_along_the_path": 0.39, "atoms_around_the_adatom_A": "Fe 0.00 0.00 0.00; Ir 0.64 -2.25 0.18; Ir -1.18 0.87 -1.91; Ir 1.57 0.83 -1.82; Ir -2.46 -1.00 -0.61; Ir 0.21 2.73 -0.63; Ir 2.87 -1.12 -0.60; Ir 0.22 -1.04 -3.24; Ir -1.11 -2.92 -1.80; Ir -2.50 2.77 -0.62; Ir 1.61 -2.99 -1.96; Ir 2.92 2.78 -0.63"}, "end of the exchange": {"nearest_neighbours_A": "1 Ir at 2.56, 1 Ir at 2.58, 2 Ir at 2.61, 1 Ir at 2.64, 1 Ir at 2.65, 1 Ir at 2.71, 1 Ir at 2.77", "height_over_the_clean_slab's_outermost_atom_A": -0.0, "most_displaced_atom_of_the_slab": "Ir, by 2.68 Å, with its neighbours 1 Ir at 2.51, 1 Ir at 2.53, 1 Ir at 2.57, 1 Fe at 2.65, 1 Ir at 2.68 Å", "place": "in the place of the atom that it pushed out", "adatom's_Bader_charge_e": 0.65, "adatom's_Hirshfeld_moment_muB": 2.9, "cell's_moment_muB": 3.39, "change_in_the_work_function_eV": -0.1, "atoms_around_the_adatom_A": "Fe 0.00 0.00 0.00; Ir -1.34 -1.83 -1.19; Ir 0.03 0.07 -2.58; Ir 1.37 -1.83 -1.26; Ir -1.31 1.95 -1.15; Ir 1.38 1.94 -1.14; Ir 1.49 -1.81 1.25; Ir -2.71 0.07 0.00; Ir 2.77 0.01 0.05; Ir 0.02 -3.70 0.05; Ir -2.68 0.07 -2.61; Ir 2.74 0.07 -2.61; Ir 0.04 3.89 0.00"}}, "clean_surface": {"work_function_eV": {"PBEsol": 5.07, "r²SCAN+rVV10": 5.05, "RPBE": 4.83}, "top_layer's_d_band_centre_from_the_Fermi_level_eV": {"PBEsol": {"Ir": -2.09}}, "largest_Hirshfeld_moment_of_an_atom_muB": {"PBEsol": 0.0, "r²SCAN+rVV10": 0.41, "RPBE": 0.0}}, "free_atom": {"moment_muB": {"PBEsol": 4.0, "r²SCAN+rVV10": 4.0, "RPBE": 4.0}}, "notes_on_the_results": {"doubts": ["For the lowest site and clean slab, the program warned in r²SCAN+rVV10 that it couldn't confirm the electronic state as the lowest.", "The clean slab is magnetic in r²SCAN+rVV10 (up to 0.41 μB on an atom), but not in PBEsol and RPBE. That magnetism may be an error of the functional, which its values then carry."]}, "run_times": ["r²SCAN+rVV10 relaxation of a bulk metal in the DFT code (1 atoms): 12 s on 8 vCPUs (AMD EPYC).", "r²SCAN+rVV10 relaxation of a clean slab (84 atoms): 2,723 s on 16 vCPUs (AMD EPYC).", "PBEsol relaxation of a bulk metal in the DFT code (1 atoms): 8 s on 8 vCPUs (AMD EPYC).", "PBEsol relaxation of a clean slab, 2 runs (84 atoms): 101 to 340 s each on 16 vCPUs (AMD EPYC).", "search for sites and paths on the learned potential PET-OMat-S v1.0.0 (85 atoms): 54 s on 8 vCPUs (Intel Xeon).", "PBEsol single points that steer the search in the DFT code, 5 runs (85 atoms): 14 to 23 s each on one H100.", "search for sites and paths on the learned potential PET-OMat-S v1.0.0, corrected to the DFT points so far, 3 runs (85 atoms): 92 to 224 s each on 8 vCPUs (AMD EPYC, Intel Xeon).", "PBEsol points that settle a minimum, and its search for lower states, in the DFT code, 2 runs (85 atoms): 38 to 68 s each on one H100.", "PBEsol points that settle a saddle, and its search for lower states, in the DFT code, 3 runs (85 atoms): 40 to 73 s each on one H100.", "PBEsol single point of a clean slab, with the search for lower states, in the DFT code (84 atoms): 331 s on 16 vCPUs (AMD EPYC).", "PBEsol states of a free atom in the DFT code (1 atoms): 20 s on 8 vCPUs (AMD EPYC).", "PBEsol single points for the adatom's vibrations in the DFT code, 3 runs (85 atoms): 32 to 33 s each on one H100.", "r²SCAN+rVV10 single point of a clean slab, with the search for lower states, in the DFT code (84 atoms): 2,561 s on 16 vCPUs (AMD EPYC).", "r²SCAN+rVV10 states of a free atom in the DFT code (1 atoms): 213 s on 8 vCPUs (AMD EPYC).", "r²SCAN+rVV10 points that settle a minimum, and its search for lower states, in the DFT code (85 atoms): 110 s on one H100.", "r²SCAN+rVV10 points that settle a saddle, and its search for lower states, in the DFT code, 3 runs (85 atoms): 101 to 115 s each on one H100.", "RPBE relaxation of a bulk metal in the DFT code (1 atoms): 9 s on 8 vCPUs (AMD EPYC).", "RPBE relaxation of a clean slab, 2 runs (84 atoms): 121 to 388 s each on 16 vCPUs (AMD EPYC).", "RPBE single point of a clean slab, with the search for lower states, in the DFT code (84 atoms): 353 s on 16 vCPUs (AMD EPYC).", "RPBE states of a free atom in the DFT code (1 atoms): 76 s on 8 vCPUs (AMD EPYC).", "RPBE points that settle a minimum, and its search for lower states, in the DFT code (85 atoms): 35 s on one H100.", "RPBE points that settle a saddle, and its search for lower states, in the DFT code, 3 runs (85 atoms): 36 to 80 s each on one H100."]}